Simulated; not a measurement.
{"formula": "Sr3Cu2Zn9", "space_group": "Immm", "property": "plasma frequency and Fermi velocity", "method": {"name": "r²SCAN", "program": "The DFT code and BoltzTraP2 26.3.1", "known_error": "In our tests on 28 metals, its plasma frequencies missed the measured ones by 13% in the median and were mostly too high, most of all in the magnets Fe and FeSn, at 1.7 and 2.6 times the measured."}, "notes": ["BoltzTraP2 interpolated the bands from 2392 irreducible k-points. The sums over the Fermi surface are at 300 K, without spin–orbit coupling. The plasma frequency is Drude's, unscreened. All electrons are taken to have one mean free path λ, which isn't calculated. Correlations that make electrons heavier are left out."], "caution": "The crystal's structure or ground state is in some doubt; see the notes after the results.", "values": {"plasma_frequency_eV": 4.79, "rms_fermi_velocity_1e5_m_per_s": 6.27, "resistivity_times_mean_free_path_1e-16_ohm_m2": 14.7, "lowest_plasma_frequency_eV": 3.89, "highest_plasma_frequency_eV": 5.53, "resistivity_times_mean_free_path_along_best_axis_1e-16_ohm_m2": 11.6, "resistivity_times_mean_free_path_along_worst_axis_1e-16_ohm_m2": 21.5}, "structure": {"cell": {"a": 4.32, "b": 10.467, "c": 12.48}, "sites": [["Sr", "2a", 0, 0, 0], ["Sr", "4i", 0, 0, 0.3077], ["Cu", "4h", 0, 0.2378, 0.5], ["Zn", "2d", 0.5, 0, 0.5], ["Zn", "8l", 0, 0.2863, 0.1049], ["Zn", "8l", 0, 0.3116, 0.3123]], "relaxed_in": "r²SCAN", "starting_structure": "a calculated one from the Alexandria database"}, "ground_state": {"method": "r²SCAN", "program": "dft", "energy_above_hull_meV_per_atom": 45, "magnetic_order": "none"}, "notes_on_the_results": {"notes": ["The plasma frequency is 5.53 eV along c, 4.82 along a and 3.89 along b, with a root mean square of 4.79. On their own k-mesh, these sums have 0.45 states per eV and atom at the Fermi level.", "The resistivity times λ is 11.6 × 10⁻¹⁶ Ω m² along c, 14.1 along a and 21.5 along b, with a harmonic mean of 14.7.", "The remaining notes are on the crystal's structure and ground state.", "The crystal's relaxation moved far from the starting structure."]}, "run_times": {"this_property": ["r²SCAN single point with band energies, 10 runs (14 atoms, 160 k-points): from 10 s (bands at 54 k-points) to 56 s (bands at 1,196 k-points) on 16 vCPUs (AMD EPYC), summing to 5.5 min.", "BoltzTraP2, band interpolation and Boltzmann transport, 5 runs (14 atoms): from 4 s (8 bands, 54 irreducible k-points) to 39 s (9 bands, 2,392 irreducible k-points) on 4 vCPUs (AMD EPYC), summing to 65 s.", "Together these used 92 vCPU-minutes."]}}